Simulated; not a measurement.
{"material": "amorphous Co₄₂Fe₂₃B₂₁Si₁₄", "nominal_atomic_percent": {"B": 21.0, "Co": 42.0, "Fe": 23.0, "Si": 14.0}, "how_its_cells_were_made": "The learned potential PET-OMat-S 1.0 cooled 4 melts of about 100 atoms (starting temperature 2400 to 2900 K) at 65 to 81 K/ps, with its pressure corrected to DFT's, to 45% of their starting temperature, and then to 300 K in a few ps. VASP, in r²SCAN at one k-point, with collinear spin from a ferromagnetic start, then relaxed each glass's atoms and volume at 0 K. So fast a quench leaves more disorder than a real glass has, and the composition may really crystallise or unmix.", "cell": "Number 4 of 4. One cell's values scatter about the glass's.", "atoms_in_the_cell": {"B": 21, "Co": 43, "Fe": 23, "Si": 14}, "structure": {"method": "A learned potential's quench, relaxed in r²SCAN by VASP.", "cubic_cell_side_angstrom": 10.021, "positions_angstrom": {"B": [[4.5, 9.42, 9.44], [6.67, 2.58, 0.05], [2.02, 1.6, 9.5], [6.27, 7.27, 7.76], [9.8, 4.92, 1.19], [5.21, 6.5, 9.15], [7.87, 7.0, 7.02], [3.26, 6.35, 7.09], [1.08, 6.49, 8.93], [8.72, 8.65, 6.16], [8.22, 7.56, 3.1], [4.53, 9.73, 6.35], [5.17, 2.86, 0.93], [9.77, 0.1, 3.41], [6.8, 3.81, 3.56], [0.72, 3.97, 3.97], [9.55, 9.91, 8.84], [1.29, 9.93, 9.07], [0.12, 3.77, 7.97], [9.53, 2.87, 4.67], [1.97, 1.86, 6.41]], "Co": [[0.75, 3.26, 9.92], [8.24, 0.43, 6.88], [5.24, 4.42, 2.18], [4.04, 1.86, 6.35], [1.34, 4.15, 2.14], [6.7, 2.45, 2.12], [1.27, 6.3, 0.8], [1.77, 7.16, 3.12], [2.07, 7.44, 5.97], [6.17, 8.21, 9.67], [8.28, 4.48, 4.85], [8.07, 9.35, 4.27], [5.62, 4.35, 9.62], [5.0, 5.59, 7.48], [9.74, 8.53, 2.25], [5.79, 0.08, 7.99], [9.59, 5.36, 9.31], [8.24, 0.54, 2.13], [2.96, 0.07, 0.46], [4.19, 0.43, 4.32], [6.62, 8.43, 2.16], [4.45, 8.06, 7.75], [8.52, 2.71, 6.52], [0.08, 8.11, 9.57], [8.37, 6.76, 1.02], [1.48, 5.35, 7.41], [4.21, 1.57, 2.12], [2.31, 3.01, 8.03], [8.84, 5.07, 7.0], [1.82, 10.01, 3.05], [4.54, 6.91, 2.88], [5.99, 0.45, 0.66], [0.84, 3.49, 5.99], [4.4, 6.9, 5.49], [8.23, 3.39, 8.91], [3.29, 3.56, 0.48], [4.5, 1.8, 9.35], [7.81, 1.97, 4.24], [6.54, 8.54, 6.25], [2.47, 5.14, 4.11], [0.54, 9.34, 7.15], [3.85, 7.56, 0.36], [8.87, 3.8, 2.74]], "Fe": [[7.36, 5.91, 8.83], [0.4, 8.44, 4.67], [8.03, 8.58, 8.27], [7.87, 0.91, 9.33], [0.19, 1.96, 2.92], [6.6, 5.91, 5.88], [4.91, 2.7, 4.07], [0.18, 0.99, 5.3], [0.28, 1.66, 8.0], [8.53, 6.97, 5.06], [0.34, 0.59, 0.73], [2.28, 8.06, 8.48], [9.71, 6.02, 3.04], [6.18, 3.56, 5.94], [3.12, 5.51, 9.14], [2.36, 2.29, 4.24], [3.03, 0.35, 7.95], [7.58, 4.53, 0.97], [6.2, 0.92, 5.64], [2.4, 9.93, 5.74], [9.92, 7.16, 7.25], [7.1, 5.82, 3.09], [3.39, 4.27, 6.04]], "Si": [[0.55, 5.82, 5.3], [8.79, 2.38, 0.92], [3.29, 8.36, 4.21], [4.49, 3.51, 7.91], [4.96, 5.08, 4.33], [1.74, 8.46, 1.19], [3.17, 5.52, 1.73], [6.25, 7.7, 4.24], [4.36, 9.17, 2.1], [6.2, 0.49, 3.19], [8.22, 9.02, 0.56], [2.08, 1.99, 1.62], [5.9, 6.37, 1.07], [6.6, 2.19, 7.81]]}}, "density": {"method": "The volume that VASP's r²SCAN gave after the learned potential's quench.", "known_error": "Against 31 measured amorphous metals it was 3% high on average, and its root-mean-square error in a change was 9%.", "g_per_cm3": 7.33}}